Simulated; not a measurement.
{"material": "amorphous SiO₂/largely crystalline HfO₂ with an oxide layer of 75% Nb and 25% Th", "family": "dipole layers between amorphous silica and largely crystalline hafnia", "design": {"dopant": "Nb", "codopant": "Th", "share": 25}, "added_cations_1e14_per_cm2": {"Nb": 5.44, "Th": 1.81}, "method": "Learned potentials made this structure. NEP89 quenched the two films, and PET-MAD relaxed them, and then, with every mass set to 25 u, melted the middle of the stack at 5000 K, held it at 3200 K for 4.5 ps, cooled it to 1400 K in 9 ps and then to 100 K, and relaxed it. r²SCAN at 500 eV (PAW, Γ point, dipole correction) then relaxed it for up to 12 steps, towards 0.12 eV/Å. Atoms tagged 0 stayed where the potentials put them, and those tagged 2 moved as one body. The undoped stacks' and crystalline oxides' values were calculated beforehand in the DFT code, with the same PAW files. A threshold shift is the vacuum step of a blank, which is the same stack with a layer of HfO₂, less this stack's.", "check_against_measurements": "This method missed its check: for six elements, differences between mean shifts were 0.32 V off, where 0.25 was allowed and predicting no change gives 0.44. That supports a large change's direction, and not its size. The other quantities are unchecked. No measured shift was compared for Nb. No measured shift was compared for Th.", "limits": "There is no silicon channel, gate metal or fixed charge, and the layer was put at the interface by hand. The potentials have no explicit long-range electrostatics. PET-MAD's energies favour large dipoles more than r²SCAN's do, so it probably exaggerates differences between layers. The slab's free faces can set its gap. The melt's height is fixed by an assumed volume for each oxide, which the added thickness mostly repeats.", "note": "This is one small glass. Its step scatters from glass to glass by 0.6 to 1.2 V, depending on the layer, so only the mean of many is a prediction. A state's shares are as the DFT code divides it among the atoms, and another division would give other shares.", "zero_of_the_shifts": "The blank only adds HfO₂ to HfO₂, which should shift nothing, yet its vacuum step lies 0.26 ± 0.05 V from that of the stack with no layer, for an unknown cause. So the zero of these shifts is unsure by about that much, and those from the blank were mostly more negative than the measured ones. This layer's mean shift is negative from the blank and positive from the stack with no layer, so the calculation doesn't show which way it moves a threshold.", "threshold_shift_of_all_cells_V": {"mean": -0.131, "standard_error": 0.058, "cells": 126, "mean_from_the_stack_with_no_layer": 0.15}, "r2SCAN": {"vacuum_step_hafnia_less_silica_eV": -2.183, "slab_gap_eV": 2.82, "highest_filled_state_shares": {"Si": 0.02, "O": 0.95, "Hf": 0.01, "Nb": 0.01, "Th": 0.02}, "lowest_empty_state_shares": {"Si": 0.0, "O": 0.3, "Hf": 0.05, "Nb": 0.66, "Th": 0.0}, "threshold_shift_V": 0.388, "largest_force_left_eV_per_angstrom": 0.088, "dopants": {"Nb": {"effective_coordination_number": 5.0, "oxygen_bond_angstrom": 1.947, "share_of_its_oxygens_on_Si": 0.08, "share_of_its_oxygens_on_Hf": 0.69}, "Th": {"effective_coordination_number": 5.61, "oxygen_bond_angstrom": 2.315, "share_of_its_oxygens_on_Si": 0.31, "share_of_its_oxygens_on_Hf": 0.69}}, "Si_O_Si_bridges": 44, "oxygens_on_one_Si": 8, "O_O_bonds": 0}, "structure_from_the_learned_potentials": {"cell_angstrom": [10.5, 10.5, 30.0], "elements": "Si O O Si O O Si O O O O O O O O O O O Si Si O Si O O O O Si Si O O Si O O Si Si O Si O Si Si O O O O Si Si O O O O O O O Si Si O O O Si Si Si O O Si O O O Si O O O Si O O O O Hf O O O O Hf O O O O Hf O O O O O O Hf O Hf O O Hf O O O O Hf Hf Hf Hf Hf O Hf Hf Hf Hf O Hf Hf Hf O Hf O O O O Hf O Hf O O O O O O O O O O Hf O O Hf O Hf O O Nb O O O Nb O O O Th O O O O Nb O O Nb O O Nb O O O Th O O Nb", "tags": "001001101000110110010000100110111011001001111000011011011100100101110101111211211112112222121222212212221121211121221122111221112212122211222112111111111111111111111111111", "positions_angstrom": [[9.808, 4.388, 6.172], [6.827, 3.411, 7.965], [8.647, 5.478, 11.652], [0.954, 9.727, 6.619], [6.502, 7.398, 5.623], [4.972, 7.688, 9.976], [2.9, 4.397, 9.144], [2.878, 5.903, 8.527], [8.507, 7.389, 9.96], [0.759, 0.532, 5.633], [5.803, 4.938, 6.175], [9.678, 7.114, 7.627], [4.195, 9.884, 14.859], [7.851, 1.081, 11.995], [9.866, 4.404, 7.786], [2.581, 8.004, 9.466], [7.118, 3.442, 12.71], [4.779, 7.23, 7.46], [6.358, 0.833, 6.607], [7.308, 1.932, 13.279], [8.28, 4.0, 5.777], [10.03, 7.358, 6.064], [0.396, 3.266, 5.679], [7.738, 0.859, 7.506], [6.341, 4.515, 10.452], [0.888, 8.255, 5.938], [6.811, 3.658, 6.369], [9.604, 6.472, 10.755], [1.412, 9.832, 10.787], [4.859, 0.7, 7.323], [0.189, 4.09, 9.109], [2.535, 7.794, 12.156], [8.07, 5.034, 19.32], [3.263, 0.778, 7.757], [5.899, 3.383, 9.317], [2.585, 4.169, 10.735], [3.914, 7.117, 8.803], [10.159, 9.804, 7.641], [7.32, 0.724, 10.508], [6.037, 6.415, 6.818], [4.265, 3.652, 8.784], [1.063, 3.651, 12.811], [6.288, 1.921, 9.971], [1.614, 3.82, 8.412], [5.168, 8.984, 11.02], [0.844, 1.93, 6.484], [7.196, 6.24, 7.977], [6.655, 10.052, 5.626], [10.175, 5.834, 5.497], [2.214, 1.658, 11.624], [0.015, 5.481, 9.887], [2.39, 1.992, 7.047], [0.227, 7.544, 11.199], [2.642, 0.378, 10.721], [7.415, 8.677, 6.02], [3.988, 10.102, 11.092], [0.203, 2.993, 10.345], [3.014, 1.042, 9.3], [9.21, 0.554, 8.153], [8.287, 7.394, 8.395], [1.502, 3.089, 11.357], [6.299, 2.237, 5.762], [8.869, 8.301, 5.376], [1.695, 8.214, 10.843], [10.222, 1.77, 7.683], [6.449, 5.903, 12.891], [6.49, 9.823, 10.513], [7.146, 4.825, 11.885], [7.6, 8.695, 7.662], [8.743, 0.527, 9.699], [2.43, 9.941, 7.287], [6.912, 6.897, 14.104], [4.481, 2.983, 18.911], [6.322, 0.164, 20.876], [6.249, 5.436, 20.931], [6.249, 9.003, 24.613], [6.221, 9.544, 14.251], [5.571, 7.472, 14.877], [2.751, 9.005, 24.615], [9.708, 2.694, 20.485], [7.407, 7.481, 18.504], [9.936, 9.121, 18.401], [6.005, 1.046, 13.768], [4.495, 6.6, 22.61], [0.85, 5.434, 19.01], [2.68, 0.841, 16.907], [4.494, 2.602, 24.187], [9.747, 6.564, 24.572], [0.997, 9.324, 22.802], [2.747, 3.751, 24.624], [9.764, 7.604, 17.156], [6.245, 1.309, 24.558], [10.062, 0.054, 16.815], [2.748, 10.44, 23.081], [0.99, 1.354, 22.602], [6.249, 10.44, 23.085], [4.493, 1.349, 22.601], [4.563, 0.098, 19.058], [9.748, 10.444, 23.088], [9.749, 9.007, 24.619], [9.798, 5.557, 21.022], [4.498, 9.322, 22.796], [7.998, 1.353, 22.605], [4.499, 7.856, 24.191], [0.965, 1.497, 20.497], [8.041, 1.342, 20.44], [0.995, 2.602, 24.192], [0.96, 6.365, 16.954], [6.242, 3.751, 24.614], [0.931, 6.842, 20.489], [8.034, 6.708, 20.504], [9.86, 4.009, 18.965], [8.0, 7.856, 24.192], [6.563, 4.801, 17.423], [6.246, 5.191, 23.091], [2.746, 5.191, 23.097], [6.21, 9.274, 19.253], [1.023, 0.094, 18.947], [0.998, 7.858, 24.197], [9.745, 1.312, 24.562], [1.318, 8.037, 18.669], [2.734, 0.183, 20.917], [0.937, 2.455, 15.599], [9.747, 5.194, 23.098], [8.001, 6.602, 22.61], [2.827, 9.37, 19.311], [9.747, 0.257, 20.976], [2.723, 2.712, 20.677], [7.998, 4.076, 22.804], [8.001, 9.325, 22.799], [2.732, 7.996, 20.791], [2.748, 6.563, 24.568], [7.366, 2.51, 18.781], [2.743, 1.309, 24.552], [0.996, 4.077, 22.81], [6.25, 6.56, 24.562], [4.462, 1.583, 20.479], [5.473, 1.748, 16.533], [4.493, 4.073, 22.799], [7.996, 2.605, 24.192], [9.745, 3.753, 24.624], [4.5, 6.828, 20.506], [1.288, 2.79, 18.726], [0.993, 6.605, 22.614], [7.902, 6.059, 17.166], [4.472, 8.134, 18.911], [2.58, 4.834, 17.446], [9.656, 7.968, 20.151], [1.918, 3.985, 14.454], [6.943, 9.889, 16.08], [9.493, 5.079, 17.198], [6.167, 2.781, 20.836], [7.779, 1.325, 16.643], [5.259, 8.554, 12.567], [4.598, 5.33, 19.15], [2.129, 7.529, 15.919], [7.672, 8.252, 13.69], [4.044, 1.146, 15.614], [8.055, 10.283, 18.869], [2.712, 5.453, 20.79], [2.897, 4.214, 19.131], [9.641, 2.45, 17.656], [0.815, 5.177, 15.328], [6.206, 4.063, 19.361], [8.254, 1.97, 14.579], [7.753, 6.159, 15.304], [3.328, 2.557, 14.659], [3.411, 7.542, 14.123], [6.297, 7.983, 20.768], [3.196, 5.234, 14.065], [0.782, 1.501, 17.106]]}, "structure_after_r2SCAN": {"cell_angstrom": [10.5, 10.5, 30.0], "elements": "Si O O Si O O Si O O O O O O O O O O O Si Si O Si O O O O Si Si O O Si O O Si Si O Si O Si Si O O O O Si Si O O O O O O O Si Si O O O Si Si Si O O Si O O O Si O O O Si O O O O Hf O O O O Hf O O O O Hf O O O O O O Hf O Hf O O Hf O O O O Hf Hf Hf Hf Hf O Hf Hf Hf Hf O Hf Hf Hf O Hf O O O O Hf O Hf O O O O O O O O O O Hf O O Hf O Hf O O Nb O O O Nb O O O Th O O O O Nb O O Nb O O Nb O O O Th O O Nb", "tags": "001001101000110110010000100110111011001001111000011011011100100101110101111211211112112222121222212212221121211121221122111221112212122211222112111111111111111111111111111", "positions_angstrom": [[9.808, 4.388, 6.172], [6.827, 3.411, 7.965], [8.748, 5.419, 11.573], [0.954, 9.727, 6.619], [6.502, 7.398, 5.623], [4.963, 7.642, 9.988], [2.907, 4.401, 9.123], [2.878, 5.903, 8.527], [8.546, 7.39, 9.958], [0.759, 0.532, 5.633], [5.803, 4.938, 6.175], [9.678, 7.114, 7.627], [4.452, 9.834, 14.773], [7.735, 0.905, 11.963], [9.866, 4.404, 7.786], [2.598, 8.033, 9.418], [7.226, 3.398, 12.61], [4.779, 7.23, 7.46], [6.358, 0.833, 6.607], [7.39, 1.904, 13.195], [8.28, 4.0, 5.777], [10.03, 7.358, 6.064], [0.396, 3.266, 5.679], [7.738, 0.859, 7.506], [6.379, 4.503, 10.41], [0.888, 8.255, 5.938], [6.811, 3.658, 6.369], [9.675, 6.48, 10.717], [1.445, 9.838, 10.78], [4.859, 0.7, 7.323], [0.22, 4.113, 9.091], [2.642, 7.804, 12.092], [8.378, 4.989, 19.073], [3.263, 0.778, 7.757], [5.892, 3.376, 9.297], [2.623, 4.176, 10.711], [3.914, 7.117, 8.803], [10.159, 9.804, 7.641], [7.28, 0.684, 10.422], [6.037, 6.415, 6.818], [4.265, 3.652, 8.784], [1.205, 3.693, 12.787], [6.274, 1.912, 9.949], [1.632, 3.808, 8.391], [5.199, 8.976, 10.952], [0.844, 1.93, 6.484], [7.196, 6.24, 7.977], [6.655, 10.052, 5.626], [10.175, 5.834, 5.497], [2.247, 1.662, 11.607], [0.112, 5.531, 9.831], [2.39, 1.992, 7.047], [0.282, 7.552, 11.196], [2.678, 0.376, 10.721], [7.415, 8.677, 6.02], [4.02, 10.094, 11.121], [0.226, 3.034, 10.348], [3.057, 1.032, 9.304], [9.21, 0.554, 8.153], [8.287, 7.394, 8.395], [1.549, 3.098, 11.327], [6.299, 2.237, 5.762], [8.869, 8.301, 5.376], [1.743, 8.222, 10.82], [10.222, 1.77, 7.683], [6.57, 5.894, 12.789], [6.461, 9.792, 10.304], [7.239, 4.793, 11.794], [7.6, 8.695, 7.662], [8.749, 0.536, 9.698], [2.43, 9.941, 7.287], [7.144, 6.876, 13.952], [4.806, 2.944, 18.649], [6.64, 0.137, 20.575], [6.556, 5.408, 20.649], [6.58, 8.959, 24.322], [6.455, 9.507, 14.174], [5.859, 7.471, 14.796], [3.082, 8.962, 24.324], [10.035, 2.646, 20.238], [7.696, 7.402, 18.221], [10.257, 9.12, 18.13], [6.08, 1.094, 13.818], [4.827, 6.556, 22.319], [1.194, 5.407, 18.736], [2.984, 0.865, 16.642], [4.825, 2.558, 23.895], [10.078, 6.52, 24.28], [1.328, 9.281, 22.51], [3.078, 3.707, 24.333], [10.05, 7.574, 16.915], [6.576, 1.266, 24.266], [10.378, 0.015, 16.547], [3.079, 10.396, 22.79], [1.321, 1.31, 22.31], [6.58, 10.397, 22.793], [4.824, 1.306, 22.31], [4.882, 0.062, 18.763], [10.08, 10.4, 22.796], [10.08, 8.964, 24.328], [10.134, 5.509, 20.731], [4.83, 9.279, 22.504], [8.329, 1.31, 22.314], [4.83, 7.812, 23.9], [1.295, 1.466, 20.217], [8.381, 1.288, 20.178], [1.326, 2.558, 23.9], [1.248, 6.393, 16.747], [6.573, 3.707, 24.323], [1.25, 6.815, 20.209], [8.355, 6.687, 20.215], [10.188, 3.97, 18.722], [8.331, 7.813, 23.901], [6.895, 4.672, 17.159], [6.577, 5.147, 22.799], [3.077, 5.148, 22.806], [6.524, 9.232, 18.903], [1.348, 0.064, 18.678], [1.329, 7.814, 23.905], [10.077, 1.268, 24.271], [1.606, 8.017, 18.443], [3.067, 0.142, 20.631], [1.23, 2.544, 15.444], [10.079, 5.15, 22.807], [8.332, 6.558, 22.318], [3.153, 9.331, 19.023], [10.088, 0.195, 20.691], [3.056, 2.673, 20.403], [8.329, 4.032, 22.513], [8.333, 9.281, 22.508], [3.07, 7.963, 20.508], [3.079, 6.519, 24.276], [7.682, 2.453, 18.568], [3.074, 1.265, 24.261], [1.328, 4.034, 22.518], [6.582, 6.517, 24.271], [4.795, 1.536, 20.19], [5.781, 1.835, 16.386], [4.824, 4.03, 22.508], [8.327, 2.561, 23.9], [10.076, 3.709, 24.332], [4.829, 6.802, 20.208], [1.602, 2.763, 18.477], [1.325, 6.561, 22.322], [8.202, 5.971, 16.924], [4.787, 8.091, 18.61], [2.905, 4.709, 17.141], [9.958, 7.924, 19.88], [2.209, 4.048, 14.329], [7.122, 9.843, 16.039], [9.799, 5.015, 16.97], [6.46, 2.775, 20.593], [8.065, 1.308, 16.489], [5.438, 8.578, 12.492], [4.924, 5.312, 18.841], [2.46, 7.589, 15.848], [7.889, 8.237, 13.529], [4.427, 1.193, 15.377], [8.4, 10.244, 18.608], [3.042, 5.414, 20.498], [3.224, 4.164, 18.844], [9.935, 2.377, 17.466], [1.09, 5.301, 15.097], [6.509, 4.031, 19.107], [8.467, 1.87, 14.382], [8.056, 6.104, 15.067], [3.604, 2.579, 14.486], [3.664, 7.551, 14.003], [6.622, 7.963, 20.454], [3.508, 5.256, 13.891], [1.118, 1.463, 16.859]]}, "run_times": ["melt and quench of 2 cells with the learned potential PET-MAD, 64 runs (171 atoms): 2,318 to 5,538 s each on 4 vCPUs (AMD EPYC, Intel Xeon).", "r²SCAN relaxation, 128 runs (171 atoms): 137 to 704 s each on 16 vCPUs (AMD EPYC, Intel Xeon).", "HSE06 single point, 4 runs (171 atoms): 494 to 1,164 s each on 16 vCPUs (AMD EPYC, Intel Xeon)."]}